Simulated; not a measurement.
{"material": "amorphous Si₄O₅N₂", "defect": "Ti in place of Si", "method": "These results are calculated by density functional theory, in the hybrid HSE06 unless a key names another functional. The film is modelled by 6 periodic cells, with no surface, which were chosen from 32 for a low energy, a wide gap and few dangling bonds. First learned NEP potentials quenched them from the melt at about 4 K/ps and a chosen density, with springs against gas molecules, and the learned PET-MAD-S 1.6 annealed those. r²SCAN then aged each by keeping whichever of over 100 local disturbances lowered it, and r²SCAN+rVV10 relaxed it to zero stress. Plain r²SCAN then relaxed its atoms once more. Each site is a random Si atom of a cell. The film only relaxes about the defect, and isn't melted or annealed with it, so an impurity that was there during growth may be bonded otherwise. Our plane-wave PAW DFT code relaxed each charge at fixed volume and spin, first in r²SCAN (500 eV) from distorted starts and from the neighbouring charges' structures, and then in HSE06 (450 eV) from the best of those, at the k-point (¼, ¼, ¼), with Γ too for the band edges. Spin–orbit coupling and zero-point motion are left out. Charged cells have Kumagai and Oba's correction, and vertical levels that of Gake et al., both in our own code, with the film's dielectric constants from perturbation theory in r²SCAN, at Γ in one to three of its cells.", "known_error": "In our tests, mostly on vacancies, H and main-group guests in oxides and nitrides, a site's thermodynamic level in HSE06 moved by 0.05 eV in VASP at the same structures (root mean square), by 0.2 in a cell four times as large, and by 0.2 with 60% more starts, which moved a mean of six sites by 0.1. Most hardly moved, and a few by 1 eV or more. Those starts moved HSE06's vertical levels by 0.4 eV, and formation energies in both HSE06 and r²SCAN by 0.2, apart from two sites in Si₃N₄. Where we compared them, HSE06's gaps of such cells lay from about 1.5 eV under measured ones (SiO₂ and AlN) to about 1 over (Nb₂O₅), so whether a level near an edge is in a real film's gap isn't settled.", "check_against_measurements": "We found no measured level of an identified defect in an amorphous nitride. In HSE06, eleven vertical levels in amorphous oxides were 0.9 eV from measured absorption, photoemission and detrapping energies (root mean square), which misses our bar of 0.6, though an absorption also has the attraction that these leave out. The error in a change was 1.2 eV, against 2.1 for predicting none. HSE06's thermodynamic levels in two silicate glasses failed against redox potentials in melts: under 80% of pairs were in order, and changes were worse than predicting none. A melt compensates each charge and these cells don't, and the errors follow the defect's charge, by about 1 eV for each unit.", "warnings": ["Some of these results are doubtful; see the notes after them."], "definitions": "A level is the Fermi level at which two relaxed charges are equal in energy, whatever barrier lies between them. A vertical level keeps the atoms of its first charge, and has no attraction between electron and hole. Each method's edges are its own highest filled and lowest empty levels of the same cell with nothing added. They can be tail states, and they and the film's own traps can lie on the miscoordinated atoms that a fast quench leaves. U is the level at which a charge gains an electron less that at which it loses one. It is given only at sites where every carrier is on or beside the defect, and the spin on the Ti changes in both steps with no bond between anions made or broken, so its mean needn't be the difference of the mean levels. A carrier counts as spread if under about half of it lies in a sphere of 15 atoms' volume. So small a cell can't hold a shallow, hydrogen-like state. A state with no unpaired electron is spin-restricted. Each method has its own state of each charge, which is the lowest that it found, except that one with a spread carrier has to be 0.7 eV lower to count, and one with a carrier trapped elsewhere 0.5 eV. Charges that weren't tried can be lower, as the film itself can trap further carriers. A bond is any contact within 0.45 Å of the covalent radii's sum that no third atom bridges at over 80°. Formation energies have the Fermi level at the method's own valence edge, and exchange atoms with ω-Ti and Si. They leave out what the glass itself gained, where undoing the defect shows a gain. If the Ti held all the change, its formal valence would be the charge plus 4. An atom's spin or share is that in its Voronoi cell.", "charges_tried": ["+1", "0", "−1", "−2"], "site": "3 of 6", "place_angstrom": [8.73, 2.47, 10.25], "bonds_of_the_Si_that_was_there_in_r2scan": "O at 1.60, O at 1.61, O at 1.63, O at 1.65 Å", "the_host_cells_atoms_by_number_of_bonds_in_r2scan": {"N": {"2": 1, "3": 19}, "O": {"2": 49, "3": 1}, "Si": {"4": 40}}, "structure_before_relaxing_made_from_the_r2scan_host": {"lattice_angstrom": [[11.6, 0.267, -0.137], [0.267, 11.379, 0.111], [-0.137, 0.111, 11.269]], "positions_angstrom": {"N1": [10.66, 8.31, 9.76], "N2": [6.32, 10.65, 8.86], "N3": [9.03, 11.58, 1.66], "N4": [0.38, 2.73, 5.43], "N5": [5.75, 4.04, 0.46], "N6": [9.39, 2.13, 3.01], "N7": [0.46, 5.58, 5.05], "N8": [8.71, 9.1, 3.46], "N9": [8.63, 5.84, 7.69], "N10": [0.14, 0.65, 1.58], "N11": [6.67, 2.21, 2.33], "N12": [10.75, 4.31, 6.97], "N13": [6.75, 9.85, 6.01], "N14": [4.08, 11.04, 10.7], "N15": [3.14, 1.03, 8.37], "N16": [11.04, 7.17, 7.24], "N17": [11.23, 8.55, 4.75], "N18": [7.51, 11.49, 4.0], "N19": [1.23, 5.93, 2.29], "N20": [3.11, 2.29, 5.88], "O21": [8.53, 3.52, 9.01], "O22": [10.58, 6.41, 0.52], "O23": [11.06, 1.41, 7.45], "O24": [10.73, 4.4, 2.2], "O25": [3.9, 9.74, 8.29], "O26": [10.17, 6.84, 2.97], "O27": [8.75, 8.47, 7.62], "O28": [2.94, 11.08, 1.73], "O29": [3.9, 3.63, 8.17], "O30": [2.16, 3.85, 3.79], "O31": [10.66, 10.77, 3.22], "O32": [3.96, 5.94, 7.03], "O33": [4.07, 2.56, 1.99], "O34": [8.33, 3.08, 0.31], "O35": [1.47, 10.13, 3.6], "O36": [3.3, 7.2, 0.8], "O37": [1.34, 1.04, 10.48], "O38": [1.55, 10.59, 7.69], "O39": [4.62, 1.1, 4.02], "O40": [4.81, 9.13, 1.45], "O41": [5.85, 6.69, 0.59], "O42": [3.05, 4.59, 0.67], "O43": [1.83, 1.27, 3.64], "O44": [1.87, 7.54, 6.35], "O45": [5.56, 0.97, 6.52], "O46": [10.76, 10.06, 7.71], "O47": [6.25, 8.66, 4.02], "O48": [3.63, 11.07, 6.06], "O49": [3.56, 2.44, 10.71], "O50": [9.65, 4.41, 4.5], "O51": [1.16, 6.38, 10.83], "O52": [8.02, 4.45, 2.36], "O53": [11.61, 11.2, 5.51], "O54": [8.81, 10.16, 10.03], "O55": [7.75, 1.23, 9.98], "O56": [11.31, 10.87, 10.62], "O57": [6.25, 4.62, 7.84], "O58": [5.22, 0.18, 1.65], "O59": [1.4, 2.96, 7.97], "O60": [4.95, 8.57, 10.26], "O61": [7.26, 5.57, 10.06], "O62": [10.77, 5.58, 9.39], "O63": [6.6, 7.23, 6.44], "O64": [3.04, 6.22, 4.48], "O65": [4.67, 5.67, 9.63], "O66": [4.3, 8.2, 5.75], "O67": [10.1, 9.19, 1.02], "O68": [8.22, 11.56, 7.68], "O69": [10.29, 2.01, 10.48], "O70": [8.93, 7.15, 5.3], "Si71": [2.94, 1.07, 10.08], "Si72": [4.12, 3.39, 0.61], "Si73": [5.16, 1.51, 2.57], "Si74": [10.22, 0.91, 2.2], "Si75": [3.32, 6.95, 5.93], "Si76": [3.11, 10.95, 7.59], "Si77": [11.1, 5.98, 1.97], "Si78": [7.33, 9.91, 4.32], "Si79": [1.48, 0.11, 2.59], "Si80": [4.7, 5.01, 8.13], "Si81": [7.89, 1.13, 2.8], "Si82": [7.65, 4.85, 8.64], "Si83": [4.25, 1.02, 5.56], "Si84": [11.66, 11.25, 7.12], "Si85": [5.82, 5.58, 10.8], "Si86": [10.34, 5.67, 7.84], "Si87": [4.74, 7.85, 0.46], "Si88": [5.88, 8.44, 5.6], "Si89": [10.32, 8.54, 8.07], "Si90": [9.41, 10.02, 2.23], "Si91": [8.19, 7.19, 6.76], "Si92": [10.2, 9.68, 10.7], "Si93": [9.71, 7.88, 4.1], "Si94": [9.41, 3.85, 3.0], "Si95": [1.88, 2.52, 4.67], "Si96": [2.24, 5.98, 0.85], "Si97": [0.07, 2.6, 7.14], "Si98": [2.92, 2.53, 7.57], "Si99": [11.06, 4.46, 5.28], "Si100": [11.49, 0.99, 10.96], "Si101": [11.18, 6.78, 10.39], "Si102": [7.14, 3.5, 1.34], "Si103": [1.76, 5.41, 3.88], "Si104": [6.72, 11.09, 7.17], "Si105": [0.36, 7.08, 5.94], "Si106": [4.88, 10.02, 9.55], "Si107": [7.88, 11.23, 9.26], "Si108": [11.73, 10.12, 4.33], "Si109": [4.36, 10.63, 1.11], "Ti110": [8.73, 2.47, 10.25]}}, "gap_in_hse06_ev": 5.06, "gap_in_r2scan_ev": 4.09, "levels": [{"charges": "+1/0", "above_valence_edge_in_hse06_ev": 0.51, "below_conduction_edge_in_hse06_ev": 4.56, "above_valence_edge_in_r2scan_ev": -0.09, "notes_on_hse06": ["Here a carrier lies mainly on the film's atoms beyond the defect's first neighbours at charge +1, in a trap that the film has anyway or that the defect made."]}, {"charges": "0/−1", "above_valence_edge_in_hse06_ev": 2.74, "below_conduction_edge_in_hse06_ev": 2.32, "above_valence_edge_in_r2scan_ev": 2.34}, {"charges": "−1/−2", "above_valence_edge_in_hse06_ev": 4.33, "below_conduction_edge_in_hse06_ev": 0.74, "above_valence_edge_in_r2scan_ev": 3.37}], "vertical_levels": [{"from_charge": "0", "to_charge": "−1", "above_valence_edge_in_hse06_ev": 4.99, "below_conduction_edge_in_hse06_ev": 0.07}, {"from_charge": "−1", "to_charge": "0", "above_valence_edge_in_hse06_ev": 1.42, "below_conduction_edge_in_hse06_ev": 3.64}, {"from_charge": "−1", "to_charge": "−2", "above_valence_edge_in_hse06_ev": 6.22, "below_conduction_edge_in_hse06_ev": -1.15, "notes_on_hse06": ["Here it lies within the conduction band."]}, {"from_charge": "−2", "to_charge": "−1", "above_valence_edge_in_hse06_ev": 1.99, "below_conduction_edge_in_hse06_ev": 3.07}], "u_by_charge_in_hse06_ev": {"−1": 1.58}, "states_in_hse06": [{"charge": "+1", "unpaired_electrons": 1, "carriers": "some trapped elsewhere in the film", "lowest_of_the_charges_tried_at_fermi_levels": "below 0.51 eV", "formation_energy_in_r2scan_ev": -0.58, "correction_included_in_hse06_ev": 0.43, "bonds_of_the_added_Ti": "O at 1.72, O at 1.76, O at 1.78, O at 2.03 Å", "atoms_with_most_spin": [{"atom": "N18", "spin": 0.82, "from_the_added_atom_angstrom": 5.6, "bonds": "Si at 1.69, Si at 1.70 Å"}], "other_minima": [{"uncorrected_energy_over_this_in_hse06_ev": 0.16, "unpaired_electrons": 1}], "unpaired_electrons_tried_in_either_method": [1], "starts": {"HSE06": 3, "r²SCAN": 16}, "largest_force_ev_per_angstrom": 0.024, "relaxed_positions_of_atoms_that_moved_over_0.15_angstrom": {"N3": [9.24, 11.55, 1.86], "N6": [9.44, 2.33, 2.76], "N8": [8.81, 9.26, 3.6], "N10": [0.29, 0.53, 1.79], "N17": [11.27, 8.48, 4.91], "N18": [7.79, 11.55, 4.09], "O21": [8.4, 3.49, 8.84], "O23": [10.89, 1.39, 7.31], "O24": [10.67, 4.57, 2.14], "O25": [3.65, 9.78, 8.38], "O28": [2.97, 10.93, 1.87], "O29": [3.76, 3.69, 8.22], "O31": [11.13, 9.93, 2.78], "O34": [8.19, 3.2, 0.3], "O35": [1.64, 10.19, 4.0], "O37": [1.37, 0.89, 10.52], "O38": [1.52, 10.84, 7.18], "O39": [4.86, 1.17, 4.12], "O43": [2.04, 1.3, 3.7], "O45": [5.63, 1.15, 6.59], "O46": [10.91, 10.02, 7.68], "O48": [3.87, 11.1, 6.12], "O52": [7.92, 4.56, 2.4], "O53": [11.17, 11.14, 5.29], "O54": [8.86, 10.18, 9.88], "O55": [7.53, 1.08, 10.14], "O56": [11.33, 10.69, 10.81], "O59": [1.3, 2.84, 7.97], "O67": [9.68, 9.07, 0.87], "O69": [10.33, 1.78, 11.21], "Si74": [10.27, 1.32, 1.68], "Si79": [1.6, 0.03, 2.83], "Si81": [8.06, 1.23, 2.78], "Si84": [11.53, 11.26, 6.87], "Si90": [9.61, 9.93, 2.24], "Si94": [9.37, 4.03, 2.95], "Si100": [11.7, 0.7, 11.21], "Si102": [7.04, 3.57, 1.43], "Si108": [11.75, 9.98, 4.27]}}, {"charge": "0", "unpaired_electrons": 0, "lowest_of_the_charges_tried_at_fermi_levels": "above 0.51 eV and below 2.74 eV", "formation_energy_in_r2scan_ev": -0.68, "bonds_of_the_added_Ti": "O at 1.75, O at 1.78, O at 1.80, O at 1.84 Å", "unpaired_electrons_tried_in_either_method": [0], "starts": {"HSE06": 1, "r²SCAN": 18}, "largest_force_ev_per_angstrom": 0.024, "relaxed_positions_of_atoms_that_moved_over_0.15_angstrom": {"O21": [8.37, 3.53, 8.8], "O37": [1.47, 0.94, 10.54], "O38": [1.55, 10.74, 7.58], "O55": [7.55, 1.11, 10.05], "O56": [11.41, 10.76, 10.69], "O57": [6.15, 4.74, 7.75], "O69": [10.47, 1.91, 10.5], "Si82": [7.56, 4.91, 8.54], "Si100": [11.62, 0.89, 11.01]}}, {"charge": "−1", "unpaired_electrons": 1, "carriers": "on or beside the defect", "lowest_of_the_charges_tried_at_fermi_levels": "above 2.74 eV and below 4.33 eV", "formation_energy_in_r2scan_ev": 1.66, "correction_included_in_hse06_ev": 0.19, "bonds_of_the_added_Ti": "O at 1.84, O at 1.85, O at 1.85, O at 2.14 Å", "atoms_with_most_spin": [{"atom": "Ti110", "spin": 0.89}], "unpaired_electrons_tried_in_either_method": [1], "starts": {"HSE06": 1, "r²SCAN": 12}, "largest_force_ev_per_angstrom": 0.033, "relaxed_positions_of_atoms_that_moved_over_0.15_angstrom": {"N2": [6.19, 10.54, 8.8], "N3": [9.26, 11.54, 1.85], "N6": [9.45, 2.29, 2.83], "N8": [8.81, 9.25, 3.6], "N10": [0.28, 0.51, 1.82], "N11": [6.78, 2.16, 2.22], "N17": [11.25, 8.47, 4.91], "N18": [7.53, 11.65, 4.05], "O21": [8.28, 3.51, 8.71], "O23": [10.87, 1.38, 7.3], "O25": [3.61, 9.79, 8.4], "O28": [2.95, 10.9, 1.89], "O29": [3.71, 3.72, 8.23], "O31": [11.14, 9.89, 2.77], "O34": [8.38, 3.33, 0.32], "O35": [1.64, 10.18, 4.02], "O37": [1.36, 0.87, 10.55], "O38": [1.52, 10.87, 7.16], "O39": [4.74, 1.35, 4.13], "O43": [2.01, 1.29, 3.72], "O45": [5.63, 1.15, 6.63], "O46": [10.94, 10.0, 7.69], "O47": [6.29, 8.81, 4.0], "O48": [3.88, 11.12, 6.13], "O52": [7.9, 4.54, 2.45], "O53": [11.16, 11.12, 5.29], "O54": [8.85, 10.09, 9.84], "O55": [7.45, 0.97, 10.25], "O56": [11.32, 10.68, 10.81], "O57": [6.09, 4.72, 7.72], "O58": [5.2, 0.08, 1.85], "O59": [1.26, 2.83, 8.01], "O60": [4.81, 8.53, 10.22], "O61": [7.16, 5.59, 9.94], "O67": [9.68, 9.06, 0.88], "O68": [8.13, 11.62, 7.81], "O69": [10.35, 1.77, 11.26], "Si74": [10.24, 1.33, 1.68], "Si78": [7.4, 10.05, 4.34], "Si79": [1.58, 0.02, 2.84], "Si81": [8.04, 1.16, 2.82], "Si82": [7.51, 4.89, 8.5], "Si83": [4.34, 1.15, 5.64], "Si84": [11.53, 11.26, 6.86], "Si90": [9.61, 9.94, 2.24], "Si100": [11.66, 0.71, 11.24], "Si107": [7.73, 11.13, 9.34], "Si108": [11.73, 9.97, 4.26], "Ti110": [8.63, 2.38, 10.12]}}, {"charge": "−2", "unpaired_electrons": 0, "carriers": "on or beside the defect", "lowest_of_the_charges_tried_at_fermi_levels": "above 4.33 eV", "formation_energy_in_r2scan_ev": 5.03, "correction_included_in_hse06_ev": 1.05, "bonds_of_the_added_Ti": "O at 1.82, O at 1.84, O at 1.88, O at 1.93, Si at 2.63 Å", "unpaired_electrons_tried_in_either_method": [0, 2], "starts": {"HSE06": 1, "r²SCAN": 24}, "largest_force_ev_per_angstrom": 0.051, "relaxed_positions_of_atoms_that_moved_over_0.15_angstrom": {"N3": [9.14, 11.57, 1.91], "N6": [9.38, 2.3, 2.94], "N8": [8.82, 9.27, 3.62], "N14": [4.24, 11.07, 10.77], "N17": [11.34, 8.5, 4.86], "N18": [7.52, 11.66, 4.18], "O23": [10.94, 1.36, 7.21], "O24": [10.62, 4.55, 2.22], "O25": [3.74, 9.78, 8.38], "O26": [10.19, 7.0, 2.97], "O31": [11.1, 9.93, 2.72], "O34": [8.21, 3.4, 0.32], "O35": [1.6, 10.31, 3.81], "O37": [1.51, 0.71, 10.49], "O38": [1.55, 10.76, 7.23], "O39": [4.64, 1.26, 4.07], "O43": [1.86, 1.4, 3.54], "O46": [10.91, 10.0, 7.65], "O47": [6.29, 8.81, 4.02], "O48": [3.85, 11.05, 6.09], "O52": [7.86, 4.57, 2.52], "O53": [11.24, 11.12, 5.26], "O54": [8.89, 10.16, 9.79], "O55": [7.68, 1.11, 10.18], "O56": [11.35, 10.63, 10.81], "O58": [5.22, 0.06, 1.83], "O59": [1.32, 2.83, 7.98], "O67": [9.61, 9.11, 0.86], "O69": [10.67, 1.74, 10.02], "Si74": [10.04, 1.5, 1.5], "Si78": [7.41, 10.05, 4.38], "Si81": [8.01, 1.18, 2.93], "Si84": [11.57, 11.23, 6.84], "Si93": [9.79, 7.99, 4.18], "Si94": [9.31, 3.98, 3.03], "Si100": [11.62, 0.79, 10.93], "Si108": [11.77, 10.02, 4.18], "Ti110": [8.96, 2.39, 10.44]}}], "notes_on_the_results": {"warnings": ["HSE06 often shares a hole between two O in silica, as at five of our six sites of Al there, where spin resonance finds it on one."]}}